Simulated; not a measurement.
{"formula": "Sr3GeS4", "space_group": "Pmn2_1", "property": "Seebeck coefficient against doping and temperature", "of": {"carriers": "holes"}, "method": {"name": "Boltzmann equation at a constant relaxation time, on HSE06's bands with spin–orbit coupling, as our own script fitted them to its levels and r²SCAN's", "program": "The DFT code and BoltzTraP2 26.3.1", "known_error": "In our only tests with gaps over 1 eV in r²SCAN, on three oxides and TiCoSb, whose gaps reach 2.2 eV, it fell short of all 14 measured coefficients, typically by a third. Our checks add no k-points between the lines that a note describes, so a value can occasionally be off by several times what they show, above all where many bands cross near an edge, as in a supercell."}, "notes": ["Each mass is that of one parabolic band with as many holes and the same conductivity or Seebeck coefficient.", "The values without an axis are for grains of all orientations side by side.", "While one sign of carrier conducts, the coefficient depends on how the relaxation time changes with energy, and not on its length. The second set of values has scattering in proportion to the density of states, which in doped crystals missed measurements by more, nearly always falling short, and sometimes had the wrong sign.", "The highest power factor is sought among the dopings of 10¹⁷ to 10²¹ per cm³ that give the coefficient the carriers' own sign, and leave the Fermi level within 0.5 eV of the gap.", "Doping only moves the Fermi level in the static crystal's bands, which is crude at 10²¹ per cm³. Phonon drag and polarons are left out, and whether the crystal can be so doped or so heated isn't calculated.", "The remaining notes are on the crystal's structure and ground state.", "The gap in r²SCAN+rVV10 is typically 20 to 30% too narrow, by our tests."], "values": {"net_doping_per_cm3": [1e+18, 1e+19, 1e+20, 1e+21], "seebeck_coefficient_microvolt_per_K": {"300 K": [511, 315, 137, 26], "600 K": [596, 398, 206, 59], "900 K": [645, 447, 252, 89]}, "seebeck_coefficient_with_scattering_by_density_of_states_microvolt_per_K": {"300 K": [454, 260, 97, -9], "600 K": [546, 349, 161, 3], "900 K": [594, 396, 201, 26]}, "seebeck_coefficient_by_axis_microvolt_per_K": {"a": {"300 K": [471, 275, 95, 70], "600 K": [569, 372, 190, 140], "900 K": [669, 472, 289, 181]}, "b": {"300 K": [515, 319, 140, 25], "600 K": [598, 400, 207, 55], "900 K": [644, 446, 251, 82]}, "c": {"300 K": [515, 319, 140, 22], "600 K": [597, 399, 206, 52], "900 K": [643, 444, 249, 79]}}, "conductivity_over_relaxation_time_1e18_per_ohm_m_s": {"300 K": [0.044, 0.43, 4.0, 24], "600 K": [0.037, 0.37, 3.5, 22], "900 K": [0.031, 0.3, 2.9, 20]}, "conductivity_over_relaxation_time_by_axis_1e18_per_ohm_m_s": {"a": {"300 K": [0.011, 0.11, 0.76, 3.6], "600 K": [0.0068, 0.067, 0.57, 4.4], "900 K": [0.0055, 0.055, 0.52, 5.0]}, "b": {"300 K": [0.061, 0.6, 5.7, 34], "600 K": [0.052, 0.52, 5.0, 32], "900 K": [0.044, 0.44, 4.2, 29]}, "c": {"300 K": [0.059, 0.59, 5.6, 33], "600 K": [0.051, 0.51, 4.8, 31], "900 K": [0.042, 0.42, 4.1, 27]}}, "fermi_level_below_the_valence_band_top_eV": {"300 K": [-0.09, -0.03, 0.05, 0.27], "600 K": [-0.24, -0.12, 0.02, 0.25], "900 K": [-0.41, -0.23, -0.04, 0.23]}, "conductivity_mass_in_electron_masses": {"300 K": [0.65, 0.65, 0.7, 1.2], "600 K": [0.77, 0.77, 0.81, 1.3], "900 K": [0.92, 0.92, 0.96, 1.4]}, "seebeck_mass_in_electron_masses": {"300 K": [1.1, 1.2, 1.2, 0.87], "600 K": [1.1, 1.1, 1.1, 1.0], "900 K": [1.1, 1.1, 1.1, 1.0]}, "highest_power_factor_over_relaxation_time_1e10_W_per_m_K2_s": {"300 K": 7.6, "600 K": 15, "900 K": 22}, "doping_at_that_power_factor_per_cm3": {"300 K": 8e+19, "600 K": 2e+20, "900 K": 3e+20}, "seebeck_coefficient_at_that_power_factor_microvolt_per_K": {"300 K": 151, "600 K": 166, "900 K": 170}, "gap_of_these_bands_eV": 2.76}, "structure": {"cell": {"a": 11.847, "b": 5.963, "c": 5.966}, "sites": [["Sr", "2a", 0, 0.2444, 0], ["Sr", "4b", 0.2499, 0.249, 0.4967], ["Ge", "2a", 0, 0.7767, 0.4672], ["S", "2a", 0, 0.1764, 0.4975], ["S", "2a", 0, 0.7471, 0.068], ["S", "4b", 0.2487, 0.7496, 0.4949]], "relaxed_in": "r²SCAN+rVV10", "starting_structure": "a calculated one from the Alexandria database"}, "ground_state": {"method": "r²SCAN+rVV10", "program": "dft", "energy_above_hull_meV_per_atom": 56, "magnetic_order": "none"}, "notes_on_the_results": {"notes": ["The bands are r²SCAN's, corrected by a fit to HSE06's own levels at 35 k-points. Near the edges the fit misses a point that is left out of it by about 2 meV, on average.", "The bands have a gap of 2.76 eV, against a gap of 2.36 eV in r²SCAN with spin–orbit coupling.", "Within 0.3 eV of their top, the valence bands have maxima at the zone-boundary point k = (0.5, 0.5, 0.5) (one valley, shared by 2 bands). Here k is in the reciprocal axes of the conventional cell. Valleys with a barrier of under 15 meV between them count as one. Where two bands cross, the interpolation can make the crossing look like a valley.", "The sums count the calculated bands' states within 1.2 eV of the band edges, with BoltzTraP2's limit on the Fermi function's argument (fd._FD_XMAX) set to 60. For the second set, our script finds the mean squared velocity at each energy in bins of 0.005 meV, on up to eight randomly shifted k-meshes.", "BoltzTraP2 interpolated the bands from 675 k-points that symmetry leaves distinct, and misses further points near the edges by about 1 meV. The crystal's lattice planes lie up to 11.8 Å apart, so each k-point near a band edge was put on a line of 16 across the zone, at right angles to those planes. As a check, the sums were repeated with lines of half as many, and with a Fourier series that is smoother from one line to the next, each time with other random shifts. That changes the given tables of Seebeck coefficients and conductivities by 2% or less, with a coefficient's size taken as at least 86 μV/K and at most 500."]}, "run_times": {"this_property": ["r²SCAN single point, 2 runs (16 atoms): 18 s (24 k-points) and 38 s (100 k-points) on 4 vCPUs (AMD EPYC).", "r²SCAN single point with band energies (16 atoms, 24 k-points, bands at 57 k-points): 19 s on 16 vCPUs (AMD EPYC).", "r²SCAN single point with band energies (16 atoms, 24 k-points, bands at 14 k-points): 25 s on 4 vCPUs (AMD EPYC).", "r²SCAN+SOC single point with band energies, 6 runs (16 atoms, 24 k-points): from 16 s (bands at 5 k-points) to 78 s (bands at 94 k-points) on 16 vCPUs (AMD EPYC), summing to 4.0 min.", "Gaussian-process model of a hybrid's correction to the bands, 3 runs: 2 s each on 4 vCPUs (AMD EPYC), summing to 6 s.", "HSE06+SOC single point with band energies, 2 runs (16 atoms, 8 k-points, light settings): 3.3 min (bands at 12 k-points) and 6.5 min (bands at 18 k-points) on 16 vCPUs (AMD EPYC).", "r²SCAN+SOC single point with band energies, 5 runs (16 atoms, 24 k-points): from 2.2 min (bands at 98 k-points) to 3.1 min (bands at 97 k-points) on 16 vCPUs (Intel Xeon), summing to 13 min.", "BoltzTraP2, band interpolation and Boltzmann transport, 3 runs (16 atoms, 28 bands): from 14 s (362 irreducible k-points) to 33 s (675 irreducible k-points) on 4 vCPUs (AMD EPYC), summing to 72 s.", "BoltzTraP2, band interpolation and search for valleys (16 atoms, 28 bands, 193 irreducible k-points): 3 s on 4 vCPUs (AMD EPYC).", "Together these used 7.5 vCPU-hours."]}}